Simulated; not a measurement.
{"material": "amorphous SiO₂/largely crystalline HfO₂ with an oxide layer of 50% Ac and 50% Ge", "family": "dipole layers between amorphous silica and largely crystalline hafnia", "design": {"dopant": "Ge", "codopant": "Ac", "share": 50}, "added_cations_1e14_per_cm2": {"Ac": 3.63, "Ge": 3.63}, "method": "Learned potentials made this structure. NEP89 quenched the two films, and PET-MAD relaxed them, and then, with every mass set to 25 u, melted the middle of the stack at 5000 K, held it at 3200 K for 4.5 ps, cooled it to 1400 K in 9 ps and then to 100 K, and relaxed it. r²SCAN at 500 eV (PAW, Γ point, dipole correction) then relaxed it for up to 12 steps, towards 0.12 eV/Å. Atoms tagged 0 stayed where the potentials put them, and those tagged 2 moved as one body. The undoped stacks' and crystalline oxides' values were calculated beforehand in the DFT code, with the same PAW files. A threshold shift is the vacuum step of a blank, which is the same stack with a layer of HfO₂, less this stack's.", "check_against_measurements": "This method missed its check: for six elements, differences between mean shifts were 0.32 V off, where 0.25 was allowed and predicting no change gives 0.44. That supports a large change's direction, and not its size. The other quantities are unchecked. No measured shift was compared for Ac. No measured shift was compared for Ge.", "limits": "There is no silicon channel, gate metal or fixed charge, and the layer was put at the interface by hand. The potentials have no explicit long-range electrostatics. PET-MAD's energies favour large dipoles more than r²SCAN's do, so it probably exaggerates differences between layers. The slab's free faces can set its gap. The melt's height is fixed by an assumed volume for each oxide, which the added thickness mostly repeats.", "note": "This is one small glass. Its step scatters from glass to glass by 0.6 to 1.2 V, depending on the layer, so only the mean of many is a prediction. A state's shares are as the DFT code divides it among the atoms, and another division would give other shares.", "zero_of_the_shifts": "The blank only adds HfO₂ to HfO₂, which should shift nothing, yet its vacuum step lies 0.26 ± 0.05 V from that of the stack with no layer, for an unknown cause. So the zero of these shifts is unsure by about that much, and those from the blank were mostly more negative than the measured ones.", "threshold_shift_of_all_cells_V": {"mean": -0.442, "standard_error": 0.082, "cells": 124, "mean_from_the_stack_with_no_layer": -0.177}, "r2SCAN": {"vacuum_step_hafnia_less_silica_eV": -0.652, "slab_gap_eV": 4.079, "highest_filled_state_shares": {"O": 0.95, "Si": 0.0, "Hf": 0.04, "Ge": 0.0, "Ac": 0.0}, "lowest_empty_state_shares": {"O": 0.61, "Si": 0.04, "Hf": 0.08, "Ge": 0.23, "Ac": 0.03}, "threshold_shift_V": -1.209, "largest_force_left_eV_per_angstrom": 0.119, "dopants": {"Ac": {"effective_coordination_number": 5.18, "oxygen_bond_angstrom": 2.47, "share_of_its_oxygens_on_Si": 0.39, "share_of_its_oxygens_on_Hf": 0.56}, "Ge": {"effective_coordination_number": 3.91, "oxygen_bond_angstrom": 1.758, "share_of_its_oxygens_on_Si": 0.5, "share_of_its_oxygens_on_Hf": 0.29}}, "Si_O_Si_bridges": 41, "oxygens_on_one_Si": 14, "O_O_bonds": 0}, "structure_from_the_learned_potentials": {"cell_angstrom": [10.5, 10.5, 29.0], "elements": "O O O O Si O Si O O O O O Si O O Si Si Si O Si Si O O O Si O Si O O Si O O O Si O O O O O Si Si O O Si O O O O O Si Si O O O O O O Si Si O Si O O O Si Si O O Si O O Si O Hf Hf O O O O O O O O O O O O Hf O O Hf Hf O O O Hf Hf O O Hf O Hf Hf O Hf Hf Hf Hf O O Hf O Hf O O O O O O O O O O Hf O O O O Hf Hf Hf Hf O O O O Hf O Hf O O Hf O O O Ge Ge O O O O O Ac Ge Ac O O Ac O Ac O O O O Ge O", "tags": "0100111100100001010001101111000100100000111011001000101111110001101011012121122222111221122212221112111211211122221211112111212221121222222121111111111111111111111111", "positions_angstrom": [[7.958, 3.794, 7.369], [6.217, 8.615, 9.776], [5.118, 6.359, 5.069], [9.864, 5.05, 5.818], [2.838, 9.768, 9.229], [0.77, 2.877, 9.46], [3.358, 4.893, 10.365], [6.952, 0.361, 12.527], [9.252, 0.925, 7.52], [0.346, 1.408, 5.387], [4.934, 4.995, 10.601], [6.62, 9.999, 7.382], [1.799, 3.466, 8.331], [5.679, 4.941, 7.157], [5.818, 0.955, 5.21], [1.86, 7.448, 10.726], [1.825, 1.175, 6.064], [7.259, 7.706, 10.707], [1.164, 7.209, 6.275], [4.845, 2.131, 5.76], [5.746, 4.946, 5.525], [6.561, 3.47, 9.417], [7.037, 3.936, 11.994], [1.703, 10.051, 6.07], [1.003, 1.43, 10.137], [6.471, 6.744, 11.679], [2.566, 8.879, 16.386], [1.284, 7.893, 16.393], [5.318, 7.782, 7.398], [0.31, 5.913, 6.849], [3.46, 8.271, 5.724], [4.952, 2.446, 11.267], [8.858, 8.914, 8.549], [5.643, 9.071, 8.332], [2.728, 8.862, 10.581], [2.117, 8.838, 8.149], [7.311, 4.863, 5.06], [4.976, 3.59, 5.008], [1.847, 2.175, 7.352], [2.095, 8.552, 6.55], [9.532, 7.513, 9.128], [0.826, 1.495, 14.247], [8.174, 0.448, 10.137], [9.296, 1.217, 5.89], [2.17, 10.44, 15.883], [3.134, 3.85, 9.135], [4.357, 10.012, 8.649], [9.771, 6.56, 7.875], [8.287, 6.802, 9.872], [6.4, 3.652, 7.841], [5.002, 7.804, 5.798], [8.697, 2.614, 5.314], [0.361, 7.641, 10.089], [8.28, 0.032, 5.341], [0.105, 0.211, 9.566], [9.58, 0.122, 12.57], [2.651, 4.532, 11.801], [9.142, 0.014, 8.869], [8.217, 10.36, 11.71], [5.138, 8.618, 12.919], [6.719, 10.214, 5.745], [3.318, 1.574, 5.487], [5.481, 2.404, 7.27], [0.857, 1.721, 11.71], [10.317, 1.522, 12.952], [8.514, 4.124, 5.872], [2.487, 0.769, 9.775], [6.064, 8.851, 5.121], [5.875, 3.674, 10.878], [8.164, 8.748, 11.546], [1.253, 4.799, 7.582], [5.735, 7.123, 13.07], [6.275, 2.472, 22.168], [9.027, 9.451, 19.906], [7.739, 2.47, 23.561], [4.554, 6.039, 13.309], [7.555, 4.264, 20.083], [1.022, 5.973, 22.171], [1.022, 9.477, 22.168], [1.024, 2.476, 22.178], [8.997, 9.486, 21.97], [3.786, 7.726, 23.927], [7.692, 0.442, 19.527], [10.053, 4.296, 20.324], [2.28, 2.926, 18.052], [6.592, 4.218, 23.99], [3.749, 9.487, 21.971], [2.607, 4.466, 16.338], [3.67, 0.445, 13.588], [3.784, 4.224, 23.938], [5.162, 7.721, 22.461], [7.744, 5.969, 23.56], [7.115, 8.24, 16.82], [1.347, 7.725, 23.98], [9.0, 2.473, 21.978], [5.156, 0.723, 22.46], [6.064, 4.227, 18.604], [6.794, 7.2, 14.298], [10.09, 0.73, 20.302], [10.406, 0.726, 22.463], [2.47, 0.722, 19.764], [6.16, 7.633, 18.47], [3.657, 9.461, 19.835], [6.597, 7.72, 23.986], [3.506, 5.974, 19.869], [5.984, 0.914, 18.545], [7.744, 9.474, 23.557], [3.358, 2.56, 19.903], [10.097, 6.05, 18.289], [2.532, 9.197, 18.03], [2.494, 5.973, 23.557], [6.271, 9.472, 22.171], [2.493, 2.474, 23.565], [9.032, 4.224, 23.934], [5.556, 1.042, 16.462], [1.34, 0.723, 23.989], [9.998, 2.673, 18.371], [2.362, 7.69, 19.967], [2.282, 5.788, 18.04], [7.989, 4.54, 14.735], [9.031, 0.722, 23.935], [10.179, 7.657, 20.325], [2.259, 4.301, 20.157], [8.728, 5.961, 19.854], [6.589, 0.723, 23.986], [4.852, 4.284, 20.308], [3.782, 0.726, 23.934], [1.343, 4.227, 23.992], [10.409, 7.726, 22.458], [8.68, 2.46, 19.815], [0.97, 7.626, 18.472], [10.408, 4.222, 22.466], [4.945, 0.687, 20.33], [8.999, 5.975, 21.974], [9.036, 7.727, 23.927], [3.751, 5.97, 21.974], [2.493, 9.477, 23.555], [3.749, 2.478, 21.979], [5.156, 4.219, 22.465], [1.907, 7.106, 12.317], [6.273, 5.968, 22.175], [0.771, 4.276, 18.638], [4.897, 7.737, 20.309], [6.226, 2.42, 14.252], [0.744, 4.264, 16.527], [2.849, 5.777, 13.05], [2.506, 1.123, 14.605], [5.196, 9.486, 18.395], [4.782, 2.523, 18.541], [3.964, 8.445, 15.812], [7.422, 5.807, 18.068], [2.693, 6.321, 9.907], [5.93, 9.467, 15.06], [5.209, 2.583, 15.681], [0.916, 0.821, 17.951], [5.117, 4.106, 16.512], [9.144, 2.59, 13.199], [4.802, 0.213, 11.565], [10.164, 9.218, 18.265], [8.48, 6.367, 15.93], [7.674, 7.822, 19.769], [3.34, 2.555, 15.343], [2.312, 5.324, 14.601], [4.906, 6.028, 18.38], [7.583, 3.377, 13.553], [7.261, 2.556, 18.272]]}, "structure_after_r2SCAN": {"cell_angstrom": [10.5, 10.5, 29.0], "elements": "O O O O Si O Si O O O O O Si O O Si Si Si O Si Si O O O Si O Si O O Si O O O Si O O O O O Si Si O O Si O O O O O Si Si O O O O O O Si Si O Si O O O Si Si O O Si O O Si O Hf Hf O O O O O O O O O O O O Hf O O Hf Hf O O O Hf Hf O O Hf O Hf Hf O Hf Hf Hf Hf O O Hf O Hf O O O O O O O O O O Hf O O O O Hf Hf Hf Hf O O O O Hf O Hf O O Hf O O O Ge Ge O O O O O Ac Ge Ac O O Ac O Ac O O O O Ge O", "tags": "0100111100100001010001101111000100100000111011001000101111110001101011012121122222111221122212221112111211211122221211112111212221121222222121111111111111111111111111", "positions_angstrom": [[7.958, 3.794, 7.369], [6.203, 8.626, 9.772], [5.118, 6.359, 5.069], [9.864, 5.05, 5.818], [2.824, 9.781, 9.225], [0.743, 2.882, 9.424], [3.312, 4.951, 10.352], [6.829, 0.394, 12.446], [9.252, 0.925, 7.52], [0.346, 1.408, 5.387], [4.891, 5.119, 10.53], [6.62, 9.999, 7.382], [1.799, 3.466, 8.331], [5.679, 4.941, 7.157], [5.818, 0.955, 5.21], [1.794, 7.485, 10.722], [1.825, 1.175, 6.064], [7.226, 7.742, 10.737], [1.164, 7.209, 6.275], [4.845, 2.131, 5.76], [5.746, 4.946, 5.525], [6.534, 3.528, 9.416], [6.928, 4.068, 11.972], [1.703, 10.051, 6.07], [0.952, 1.449, 10.138], [6.418, 6.856, 11.757], [2.014, 9.018, 16.395], [0.662, 8.116, 16.406], [5.318, 7.782, 7.398], [0.31, 5.913, 6.849], [3.46, 8.271, 5.724], [4.832, 2.587, 11.218], [8.858, 8.914, 8.549], [5.643, 9.071, 8.332], [2.665, 8.894, 10.576], [2.117, 8.838, 8.149], [7.311, 4.863, 5.06], [4.976, 3.59, 5.008], [1.847, 2.175, 7.352], [2.095, 8.552, 6.55], [9.487, 7.505, 9.134], [0.61, 1.719, 14.214], [8.134, 0.483, 10.094], [9.296, 1.217, 5.89], [1.746, 10.6, 15.874], [3.116, 3.878, 9.135], [4.357, 10.012, 8.649], [9.771, 6.56, 7.875], [8.233, 6.813, 9.886], [6.4, 3.652, 7.841], [5.002, 7.804, 5.798], [8.697, 2.614, 5.314], [0.301, 7.665, 10.089], [8.28, 0.032, 5.341], [0.085, 0.212, 9.563], [9.471, 0.212, 12.547], [2.599, 4.57, 11.776], [9.122, 0.014, 8.873], [8.124, 10.408, 11.679], [4.851, 8.69, 12.856], [6.719, 10.214, 5.745], [3.318, 1.574, 5.487], [5.481, 2.404, 7.27], [0.712, 1.808, 11.684], [10.132, 1.652, 12.912], [8.514, 4.124, 5.872], [2.45, 0.788, 9.774], [6.064, 8.851, 5.121], [5.799, 3.782, 10.848], [8.17, 8.795, 11.512], [1.253, 4.799, 7.582], [5.541, 7.249, 13.066], [5.685, 2.713, 22.177], [8.455, 9.692, 19.918], [7.149, 2.711, 23.57], [4.428, 6.083, 13.269], [7.01, 4.486, 20.127], [0.431, 6.214, 22.18], [0.432, 9.718, 22.177], [0.434, 2.717, 22.187], [8.407, 9.727, 21.98], [3.196, 7.967, 23.936], [7.134, 0.666, 19.533], [9.506, 4.529, 20.329], [1.766, 3.177, 18.029], [6.002, 4.459, 23.999], [3.159, 9.728, 21.981], [2.159, 4.665, 16.397], [3.488, 0.583, 13.714], [3.194, 4.465, 23.947], [4.572, 7.962, 22.471], [7.154, 6.21, 23.569], [6.632, 8.465, 16.897], [0.757, 7.966, 23.989], [8.41, 2.714, 21.988], [4.566, 0.964, 22.469], [5.549, 4.461, 18.626], [6.496, 7.408, 14.359], [9.522, 0.98, 20.311], [9.816, 0.966, 22.472], [1.921, 0.949, 19.716], [5.634, 7.85, 18.484], [3.105, 9.692, 19.827], [6.007, 7.961, 23.995], [2.961, 6.208, 19.872], [5.444, 1.147, 18.545], [7.154, 9.715, 23.566], [2.822, 2.779, 19.892], [9.569, 6.278, 18.321], [1.983, 9.373, 18.033], [1.904, 6.214, 23.566], [5.681, 9.713, 22.181], [1.902, 2.715, 23.574], [8.442, 4.465, 23.943], [5.192, 1.272, 16.454], [0.75, 0.964, 23.998], [9.47, 2.928, 18.357], [1.802, 7.93, 20.012], [1.754, 6.04, 18.086], [7.805, 4.682, 14.711], [8.441, 0.963, 23.944], [9.619, 7.896, 20.34], [1.701, 4.514, 20.167], [8.172, 6.191, 19.871], [5.999, 0.964, 23.995], [4.29, 4.515, 20.319], [3.192, 0.966, 23.943], [0.753, 4.468, 24.001], [9.819, 7.966, 22.467], [8.157, 2.693, 19.818], [0.417, 7.87, 18.522], [9.818, 4.463, 22.475], [4.374, 0.937, 20.336], [8.409, 6.216, 21.983], [8.446, 7.968, 23.936], [3.161, 6.211, 21.983], [1.903, 9.718, 23.564], [3.159, 2.718, 21.989], [4.566, 4.46, 22.474], [1.794, 7.135, 12.301], [5.683, 6.209, 22.184], [0.238, 4.517, 18.637], [4.332, 7.965, 20.313], [5.95, 2.627, 14.238], [0.289, 4.58, 16.495], [2.728, 5.811, 13.041], [2.253, 1.282, 14.643], [4.643, 9.718, 18.39], [4.248, 2.76, 18.528], [3.387, 8.464, 15.855], [6.901, 6.049, 18.142], [2.616, 6.36, 9.886], [5.368, 9.574, 15.145], [4.9, 2.816, 15.648], [0.368, 1.041, 17.884], [4.811, 4.316, 16.51], [8.908, 2.66, 13.152], [4.622, 0.348, 11.62], [9.617, 9.464, 18.298], [8.131, 6.559, 15.978], [7.115, 8.065, 19.816], [3.026, 2.742, 15.377], [2.122, 5.402, 14.578], [4.362, 6.239, 18.378], [7.382, 3.512, 13.558], [6.74, 2.787, 18.307]]}, "run_times": ["melt and quench of 2 cells with the learned potential PET-MAD, 64 runs (166 atoms): 2,563 to 6,130 s each on 4 vCPUs (AMD EPYC, Intel Xeon).", "r²SCAN relaxation, 128 runs (166 atoms): 280 to 3,673 s each on 16 vCPUs (AMD EPYC, Intel Xeon).", "HSE06 single point, 4 runs (166 atoms): 729 to 1,142 s each on 16 vCPUs (AMD EPYC)."]}